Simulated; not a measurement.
{"material": "amorphous SiO₂/largely crystalline HfO₂ with an oxide layer of 75% Ac and 25% Lu", "family": "dipole layers between amorphous silica and largely crystalline hafnia", "design": {"dopant": "Ac", "codopant": "Lu", "share": 25}, "added_cations_1e14_per_cm2": {"Ac": 5.44, "Lu": 1.81}, "method": "Learned potentials made this structure. NEP89 quenched the two films, and PET-MAD relaxed them, and then, with every mass set to 25 u, melted the middle of the stack at 5000 K, held it at 3200 K for 4.5 ps, cooled it to 1400 K in 9 ps and then to 100 K, and relaxed it. r²SCAN at 500 eV (PAW, Γ point, dipole correction) then relaxed it for up to 12 steps, towards 0.12 eV/Å. Atoms tagged 0 stayed where the potentials put them, and those tagged 2 moved as one body. The undoped stacks' and crystalline oxides' values were calculated beforehand in the DFT code, with the same PAW files. A threshold shift is the vacuum step of a blank, which is the same stack with a layer of HfO₂, less this stack's.", "check_against_measurements": "This method missed its check: for six elements, differences between mean shifts were 0.32 V off, where 0.25 was allowed and predicting no change gives 0.44. That supports a large change's direction, and not its size. The other quantities are unchecked. No measured shift was compared for Ac. No measured shift was compared for Lu.", "limits": "There is no silicon channel, gate metal or fixed charge, and the layer was put at the interface by hand. The potentials have no explicit long-range electrostatics. PET-MAD's energies favour large dipoles more than r²SCAN's do, so it probably exaggerates differences between layers. The slab's free faces can set its gap. The melt's height is fixed by an assumed volume for each oxide, which the added thickness mostly repeats.", "note": "This is one small glass. Its step scatters from glass to glass by 0.6 to 1.2 V, depending on the layer, so only the mean of many is a prediction. A state's shares are as the DFT code divides it among the atoms, and another division would give other shares.", "zero_of_the_shifts": "The blank only adds HfO₂ to HfO₂, which should shift nothing, yet its vacuum step lies 0.26 ± 0.05 V from that of the stack with no layer, for an unknown cause. So the zero of these shifts is unsure by about that much, and those from the blank were mostly more negative than the measured ones.", "threshold_shift_of_all_cells_V": {"mean": -0.499, "standard_error": 0.071, "cells": 128, "mean_from_the_stack_with_no_layer": -0.234}, "r2SCAN": {"vacuum_step_hafnia_less_silica_eV": -1.757, "slab_gap_eV": 3.871, "highest_filled_state_shares": {"O": 0.95, "Si": 0.03, "Hf": 0.0, "Ac": 0.02, "Lu": 0.0}, "lowest_empty_state_shares": {"O": 0.42, "Si": 0.0, "Hf": 0.57, "Ac": 0.0, "Lu": 0.0}, "threshold_shift_V": 0.329, "largest_force_left_eV_per_angstrom": 0.071, "dopants": {"Ac": {"effective_coordination_number": 5.16, "oxygen_bond_angstrom": 2.519, "share_of_its_oxygens_on_Si": 0.63, "share_of_its_oxygens_on_Hf": 0.37}, "Lu": {"effective_coordination_number": 4.74, "oxygen_bond_angstrom": 2.18, "share_of_its_oxygens_on_Si": 0.38, "share_of_its_oxygens_on_Hf": 0.5}}, "Si_O_Si_bridges": 40, "oxygens_on_one_Si": 16, "O_O_bonds": 0}, "structure_from_the_learned_potentials": {"cell_angstrom": [10.5, 10.5, 30.0], "elements": "O Si Si Si O O O Si O O O Si Si O Si O Si Si Si O Si O O Si O O O Si Si O O O O O Si O O Si O O Si O O O O Si O O Si O O O O Si O Si O O O Si Si O O Si O O O O O O O O O O O O O O O Hf O O O Hf O O O Hf O O Hf O Hf O O O O Hf O O O Hf O O Hf O O Hf Hf Hf O O O Hf O Hf O O O O O Hf Hf Hf Hf O O O Hf Hf O O Hf O O O Hf Hf Hf O Hf O O O Ac O O Lu O Ac O Lu Ac O O O O O Ac O Ac O O Ac", "tags": "00111100000110111001000110100110001110100111110011010100111110001101111012212111111212121221211121122221122121122121221212122111122212221121222111111111111111111111", "positions_angstrom": [[3.377, 3.662, 6.164], [4.443, 4.417, 7.148], [7.329, 6.787, 9.191], [2.611, 10.275, 13.266], [10.326, 5.72, 14.355], [2.153, 6.362, 12.068], [4.053, 10.207, 8.613], [3.452, 9.07, 7.61], [10.32, 10.194, 5.978], [0.429, 7.787, 7.261], [9.6, 4.135, 7.476], [5.433, 6.905, 11.319], [4.987, 9.758, 9.918], [0.727, 4.237, 5.52], [5.17, 2.818, 15.765], [4.487, 0.405, 10.895], [1.48, 7.756, 11.692], [1.226, 7.245, 8.609], [0.24, 4.218, 8.594], [4.987, 6.995, 15.662], [5.361, 7.169, 7.092], [0.87, 9.965, 8.433], [9.397, 2.346, 5.487], [0.424, 7.247, 14.368], [0.37, 1.43, 10.438], [4.699, 8.564, 6.706], [8.478, 2.251, 11.304], [9.644, 3.925, 5.889], [10.428, 0.563, 9.108], [2.199, 9.245, 12.003], [9.136, 10.354, 9.758], [4.219, 6.012, 7.025], [7.773, 5.666, 8.12], [6.551, 6.678, 6.1], [4.392, 1.689, 11.815], [5.938, 1.951, 12.246], [10.149, 3.895, 10.035], [0.819, 9.331, 6.932], [6.201, 2.001, 14.876], [2.749, 7.837, 8.448], [1.814, 3.294, 6.367], [8.382, 8.005, 9.21], [3.191, 1.282, 12.835], [3.716, 9.659, 14.23], [6.274, 3.632, 10.326], [6.073, 7.242, 14.436], [6.019, 4.172, 6.755], [0.948, 5.666, 8.706], [7.905, 9.335, 10.036], [6.528, 9.954, 9.445], [9.992, 1.498, 7.854], [7.827, 9.16, 11.613], [1.41, 1.772, 5.957], [4.714, 4.127, 10.194], [2.364, 9.515, 6.482], [7.235, 5.285, 6.61], [5.459, 6.986, 12.943], [3.848, 3.11, 11.169], [0.876, 7.795, 10.16], [10.058, 2.735, 11.143], [7.034, 3.038, 11.678], [4.112, 3.984, 8.673], [5.928, 7.349, 8.62], [10.37, 1.303, 6.273], [10.177, 8.372, 15.28], [0.216, 3.11, 12.536], [1.483, 3.366, 7.965], [6.926, 6.502, 10.736], [4.845, 8.331, 10.733], [0.22, 7.885, 12.81], [4.54, 5.623, 10.802], [8.346, 4.826, 5.494], [2.745, 4.264, 17.956], [3.36, 5.374, 22.696], [10.359, 0.123, 22.692], [8.256, 3.931, 20.112], [6.859, 7.901, 22.505], [5.19, 3.846, 19.838], [0.862, 2.704, 15.776], [3.435, 8.137, 20.296], [5.049, 6.816, 20.836], [3.139, 1.694, 18.888], [1.794, 4.049, 20.571], [10.36, 3.9, 24.081], [1.509, 1.502, 20.841], [8.608, 2.606, 24.453], [8.676, 1.501, 20.808], [1.609, 1.236, 22.975], [5.368, 9.247, 19.975], [5.109, 7.858, 24.461], [3.36, 3.898, 24.078], [7.059, 6.809, 18.732], [5.111, 1.236, 22.975], [8.4, 9.19, 20.12], [1.616, 6.746, 20.824], [6.865, 1.239, 18.891], [3.358, 2.647, 22.492], [8.776, 0.303, 18.966], [5.016, 1.468, 20.838], [1.613, 5.046, 24.512], [3.359, 0.12, 22.689], [8.609, 6.492, 22.992], [1.609, 2.606, 24.446], [6.771, 8.716, 14.694], [1.593, 5.514, 19.164], [8.61, 10.303, 24.509], [10.36, 5.376, 22.7], [6.793, 7.902, 20.42], [10.358, 9.156, 24.088], [1.59, 0.218, 19.169], [3.139, 6.9, 18.672], [5.11, 2.605, 24.447], [10.352, 2.651, 22.494], [8.812, 5.516, 19.029], [5.11, 5.045, 24.511], [10.39, 8.159, 20.367], [10.35, 7.903, 22.506], [8.607, 7.86, 24.467], [8.538, 10.387, 17.01], [6.858, 2.649, 22.493], [4.618, 1.873, 16.998], [8.609, 1.239, 22.978], [6.77, 2.605, 20.401], [5.112, 6.488, 22.989], [6.861, 3.898, 24.08], [10.442, 6.834, 18.805], [10.464, 9.532, 18.788], [1.951, 7.056, 14.863], [4.961, 0.345, 18.601], [3.36, 9.154, 24.084], [6.862, 5.374, 22.697], [1.611, 10.301, 24.506], [10.394, 2.86, 20.373], [5.108, 10.301, 24.507], [1.607, 7.86, 24.459], [8.611, 5.047, 24.513], [2.529, 2.52, 16.864], [3.464, 2.909, 20.43], [6.86, 9.154, 24.087], [10.462, 4.3, 18.922], [1.61, 6.489, 22.989], [6.86, 0.121, 22.692], [3.357, 7.899, 22.504], [8.689, 6.73, 20.833], [5.079, 5.528, 17.867], [7.349, 6.298, 14.793], [3.652, 3.287, 15.243], [6.948, 0.161, 15.477], [1.83, 0.522, 17.027], [3.266, 8.644, 16.215], [3.268, 9.583, 18.729], [0.051, 0.688, 15.757], [8.356, 4.163, 14.859], [8.562, 5.37, 17.098], [7.392, 4.115, 12.774], [5.538, 9.823, 17.058], [6.011, 4.082, 16.296], [10.39, 1.584, 18.801], [1.927, 4.534, 13.55], [8.818, 0.768, 14.471], [8.325, 7.738, 16.543], [1.662, 9.245, 20.633], [1.192, 0.077, 14.035], [9.624, 10.244, 12.553]]}, "structure_after_r2SCAN": {"cell_angstrom": [10.5, 10.5, 30.0], "elements": "O Si Si Si O O O Si O O O Si Si O Si O Si Si Si O Si O O Si O O O Si Si O O O O O Si O O Si O O Si O O O O Si O O Si O O O O Si O Si O O O Si Si O O Si O O O O O O O O O O O O O O O Hf O O O Hf O O O Hf O O Hf O Hf O O O O Hf O O O Hf O O Hf O O Hf Hf Hf O O O Hf O Hf O O O O O Hf Hf Hf Hf O O O Hf Hf O O Hf O O O Hf Hf Hf O Hf O O O Ac O O Lu O Ac O Lu Ac O O O O O Ac O Ac O O Ac", "tags": "00111100000110111001000110100110001110100111110011010100111110001101111012212111111212121221211121122221122121122121221212122111122212221121222111111111111111111111", "positions_angstrom": [[3.377, 3.662, 6.164], [4.443, 4.417, 7.148], [7.337, 6.797, 9.182], [2.609, 10.3, 13.206], [10.275, 5.742, 14.35], [2.195, 6.385, 11.986], [4.053, 10.207, 8.613], [3.452, 9.07, 7.61], [10.32, 10.194, 5.978], [0.429, 7.787, 7.261], [9.6, 4.135, 7.476], [5.439, 6.919, 11.281], [4.984, 9.777, 9.917], [0.727, 4.237, 5.52], [5.145, 2.756, 15.671], [4.435, 0.41, 10.882], [1.489, 7.766, 11.651], [1.226, 7.245, 8.609], [0.24, 4.218, 8.594], [5.027, 7.029, 15.604], [5.361, 7.169, 7.092], [0.87, 9.965, 8.433], [9.397, 2.346, 5.487], [0.455, 7.222, 14.325], [0.372, 1.43, 10.435], [4.699, 8.564, 6.706], [8.451, 2.234, 11.197], [9.644, 3.925, 5.889], [10.428, 0.563, 9.108], [2.149, 9.294, 11.938], [9.13, 10.364, 9.735], [4.219, 6.012, 7.025], [7.773, 5.666, 8.12], [6.551, 6.678, 6.1], [4.38, 1.709, 11.782], [5.94, 1.943, 12.15], [10.158, 3.901, 10.035], [0.819, 9.331, 6.932], [6.081, 1.905, 14.725], [2.749, 7.837, 8.448], [1.814, 3.294, 6.367], [8.364, 8.033, 9.158], [3.174, 1.322, 12.806], [3.729, 9.644, 14.123], [6.273, 3.631, 10.246], [6.098, 7.235, 14.36], [6.019, 4.172, 6.755], [0.948, 5.666, 8.706], [7.895, 9.352, 10.01], [6.519, 9.989, 9.438], [9.992, 1.498, 7.854], [7.832, 9.156, 11.579], [1.41, 1.772, 5.957], [4.723, 4.142, 10.174], [2.364, 9.515, 6.482], [7.235, 5.285, 6.61], [5.429, 6.976, 12.899], [3.848, 3.147, 11.162], [0.847, 7.809, 10.134], [10.024, 2.727, 11.119], [7.03, 3.031, 11.592], [4.112, 3.984, 8.673], [5.928, 7.349, 8.62], [10.37, 1.303, 6.273], [10.326, 8.4, 15.272], [0.129, 3.082, 12.54], [1.483, 3.366, 7.965], [6.945, 6.524, 10.727], [4.847, 8.348, 10.715], [0.243, 7.87, 12.781], [4.559, 5.648, 10.736], [8.346, 4.826, 5.494], [2.8, 4.177, 17.979], [3.351, 5.356, 22.568], [10.35, 0.105, 22.564], [8.278, 3.871, 20.009], [6.85, 7.883, 22.377], [5.22, 3.82, 19.709], [0.855, 2.706, 15.762], [3.45, 8.108, 20.161], [5.055, 6.79, 20.724], [3.125, 1.644, 18.804], [1.793, 4.027, 20.502], [10.351, 3.882, 23.953], [1.481, 1.465, 20.728], [8.599, 2.588, 24.324], [8.678, 1.458, 20.702], [1.601, 1.219, 22.847], [5.368, 9.223, 19.879], [5.1, 7.841, 24.333], [3.351, 3.881, 23.95], [7.092, 6.831, 18.622], [5.102, 1.218, 22.847], [8.402, 9.17, 20.044], [1.588, 6.707, 20.72], [6.866, 1.208, 18.786], [3.349, 2.63, 22.364], [8.769, 0.265, 18.856], [5.009, 1.463, 20.732], [1.604, 5.028, 24.384], [3.351, 0.103, 22.561], [8.601, 6.474, 22.864], [1.6, 2.588, 24.318], [6.829, 8.697, 14.568], [1.6, 5.478, 19.075], [8.601, 10.285, 24.381], [10.352, 5.358, 22.572], [6.796, 7.891, 20.295], [10.35, 9.138, 23.96], [1.593, 0.171, 19.067], [3.13, 6.867, 18.567], [5.101, 2.587, 24.319], [10.343, 2.634, 22.366], [8.808, 5.47, 18.926], [5.101, 5.027, 24.383], [10.378, 8.118, 20.236], [10.342, 7.885, 22.378], [8.598, 7.842, 24.339], [8.549, 10.376, 16.911], [6.849, 2.631, 22.365], [4.611, 1.824, 16.924], [8.6, 1.221, 22.85], [6.763, 2.577, 20.272], [5.103, 6.47, 22.861], [6.852, 3.88, 23.952], [10.428, 6.802, 18.673], [10.454, 9.499, 18.7], [1.986, 6.928, 14.768], [4.972, 0.313, 18.463], [3.351, 9.136, 23.956], [6.853, 5.356, 22.569], [1.602, 10.284, 24.378], [10.38, 2.821, 20.247], [5.1, 10.283, 24.379], [1.598, 7.842, 24.331], [8.603, 5.029, 24.385], [2.525, 2.486, 16.808], [3.475, 2.917, 20.273], [6.851, 9.136, 23.959], [10.476, 4.271, 18.838], [1.601, 6.471, 22.861], [6.852, 0.103, 22.564], [3.348, 7.881, 22.376], [8.687, 6.696, 20.735], [5.133, 5.52, 17.702], [7.343, 6.26, 14.702], [3.629, 3.283, 15.21], [6.956, 0.132, 15.347], [1.839, 0.47, 16.945], [3.19, 8.623, 16.1], [3.282, 9.551, 18.632], [0.03, 0.69, 15.715], [8.367, 4.071, 14.765], [8.486, 5.27, 17.04], [7.38, 4.117, 12.672], [5.581, 9.8, 16.959], [6.04, 3.982, 16.197], [10.372, 1.553, 18.669], [1.921, 4.507, 13.482], [8.823, 0.849, 14.409], [8.389, 7.671, 16.412], [1.664, 9.193, 20.517], [1.213, 0.093, 14.011], [9.663, 10.237, 12.492]]}, "run_times": ["melt and quench of 2 cells with the learned potential PET-MAD, 64 runs (164 atoms): 3,224 to 7,169 s each on 4 vCPUs (AMD EPYC, Intel Xeon).", "r²SCAN relaxation, 128 runs (164 atoms): 343 to 2,541 s each on 16 vCPUs (AMD EPYC, Intel Xeon).", "HSE06 single point, 4 runs (164 atoms): 760 to 2,092 s each on 16 vCPUs (AMD EPYC, Intel Xeon)."]}